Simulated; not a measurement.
{"formula": "RbK2Al3F12", "space_group": "R-3m", "property": "effective masses", "method": {"name": "r²SCAN without spin–orbit coupling or phonons, as the bare bands' conductivity masses, averaged over each edge's carriers at 300 K", "program": "The DFT code and BoltzTraP2 26.3.1", "known_error": "We have no test on bands as narrow as its holes', whose masses depend strongly on the functional, and whose real carriers often hop as small polarons, while in our tests the electrons' masses of 12 semiconductors were 8% off HSE06's."}, "notes": ["A carrier's mass is the harmonic mean over directions.", "The distance to the next band is the least at one k-point, among the states within 0.1 eV of the edge.", "The remaining notes are on the crystal's structure and ground state.", "The gap of a halide in r²SCAN is typically 25 to 35% too narrow, by our tests."], "structure": {"cell": {"a": 7.041, "c": 17.874}, "sites": [["Rb", "3a", 0, 0, 0], ["K", "6c", 0, 0, 0.3732], ["Al", "9d", 0.5, 0, 0.5], ["F", "18h", 0.1253, 0.8747, 0.1508], ["F", "18h", 0.1385, 0.8615, 0.7377]], "relaxed_in": "r²SCAN", "starting_structure": "a calculated one from the Alexandria database"}, "values": {"electron_mass_mₑ": 0.58, "electron_masses_by_direction_mₑ": {"in the ab plane": 0.56, "along c": 0.61}, "electron_density_of_states_mass_mₑ": 0.57, "effective_density_of_conduction_states_at_300_K_per_cm3": 1.1e+19, "conduction_bottom_at": "Γ", "distance_to_the_next_conduction_band_eV": 2.54, "hole_mass_mₑ": 12, "hole_masses_by_direction_mₑ": {"in the ab plane": 11, "along c": 16}, "hole_density_of_states_mass_mₑ": 19, "effective_density_of_valence_states_at_300_K_per_cm3": 2.1e+21, "valence_top_at": "Γ", "distance_to_the_next_valence_band_eV": 0.0}, "ground_state": {"method": "r²SCAN", "program": "dft", "energy_above_hull_meV_per_atom": 32, "magnetic_order": "none"}, "notes_on_the_results": {"notes": ["Two bands meet at the valence top, to within 5 meV."]}, "run_times": {"this_property": ["r²SCAN single point with band energies (18 atoms, 50 k-points, bands at 32 k-points): 15 s on 4 vCPUs (Intel Xeon).", "r²SCAN single point with band energies, 4 runs (18 atoms, 50 k-points): from 12 s (bands at 179 k-points) to 29 s (bands at 320 k-points) on 16 vCPUs, summing to 78 s.", "BoltzTraP2, band interpolation and Boltzmann transport (18 atoms, 9 bands, 365 irreducible k-points): 6 s on 4 vCPUs (AMD EPYC).", "Together these used 22 vCPU-minutes."]}}